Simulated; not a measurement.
{"formula": "LiBa2GaO4", "space_group": "P2_1/m", "property": "relaxed structure and formation energy", "method": {"name": "r²SCAN", "program": "dft", "known_error": "On oxides and halides in our tests, it missed measured formation enthalpies by 0.07 eV per atom and volumes by 1% on average. Its competing phases and elements may have used any of our builds. Put on one zero, their energies agreed within 0.13 meV per atom in nine of ten, but about one magnetic run in fifty ended in another state."}, "notes": ["A learned potential took the relaxation's first steps, and DFT finished it. No distortion of lower symmetry was looked for, except any that an order of spins or orbitals brings, so the crystal may be unstable against one.", "The hull is built from a list of measured and predicted phases of these elements, in the same method. Most of those were relaxed by a learned potential and then loosely by DFT, which in a few left the potential's cell as it was.", "A label such as Ba1 counts that element's sites, in the structure's order.", "The formation energy is relative to bcc Li, bcc Ba, α-Ga and O₂ molecules.", "Our list of phases has no other structure of this formula, so none was compared.", "The gap in r²SCAN is typically 20 to 30% too narrow, by our tests."], "values": {"formation_energy_eV_per_atom": -2.557, "energy_above_hull_meV_per_atom": 0, "cohesive_energy_eV_per_atom": 5.04, "band_gap_eV": 4.19, "gap_is_direct": false, "least_direct_gap_eV": 4.29, "density_g_per_cm3": 5.55, "volume_Å3_per_atom": 15.52, "magnetic_order": "none", "dimensions_of_bonding": 3, "is_polar": false, "nearest_neighbours_Å": {"Li–O": 1.84, "Ga–O": 1.85, "Ba–O": 2.7}, "neighbours": {"Li": "3 O (2 at 1.84 and 1 at 1.94 Å) [LiO₃, with angles of 108 and 119°]", "Ba1 and Ba2": "8 O at 2.70 to 3.07 Å [more O from 3.65 Å]", "Ga": "4 O (3 at 1.85 and 1 at 1.89 Å) [GaO₄ tetrahedron, angles 102 to 115°]", "O1": "1 Ga at 1.85 Å and 4 Ba (1 at 2.70, 1 at 2.78 and 2 at 3.07 Å)", "O2 and O3": "1 Ga at 1.85 to 1.89 Å, 1 Li at 1.84 to 1.94 Å and 4 Ba at 2.71 to 2.97 Å"}, "shortest_distances_of_other_pairs_Å": {"Li–Ba": 3.07, "Li–Ga": 3.09, "Ba–Ga": 3.24, "Ba–Ba": 3.62}, "lowest_mixture_of_other_formulas": [{"formula": "Ba4Ga2O7", "space_group": "P2_1/c", "share_of_atoms": 0.812, "formation_energy_eV_per_atom": -2.658, "structure_is_from": "the Materials Project"}, {"formula": "Li2O", "space_group": "Fm-3m", "share_of_atoms": 0.188, "formation_energy_eV_per_atom": -1.982, "structure_is_from": "the Materials Project"}], "energy_above_that_mixture_meV_per_atom": -26}, "structure": {"cell": {"a": 6.226, "b": 5.846, "c": 7.249, "beta": 109.75}, "sites": [["Li", "2e", 0.1647, 0.25, 0.3545], ["Ba", "2e", 0.703, 0.25, 0.4193], ["Ba", "2e", 0.767, 0.25, 0.9412], ["Ga", "2e", 0.2135, 0.25, 0.793], ["O", "2e", 0.3857, 0.25, 0.0577], ["O", "2e", 0.3826, 0.25, 0.6196], ["O", "4f", 0.0142, 0.0036, 0.7362]], "relaxed_in": "r²SCAN", "before_relaxation": {"source": "a guess, made by putting other elements into another crystal's structure, and relaxing or resizing it with learned potentials", "space_group": "P2_1/m", "cell": {"a": 6.207, "b": 5.836, "c": 7.122, "beta": 108.04}, "sites": [["Li", "2e", 0.1769, 0.25, 0.3338], ["Ba", "2e", 0.7148, 0.25, 0.4255], ["Ba", "2e", 0.7611, 0.25, 0.9396], ["Ga", "2e", 0.2114, 0.25, 0.7945], ["O", "2e", 0.3762, 0.25, 0.0625], ["O", "2e", 0.3809, 0.25, 0.6152], ["O", "4f", 0.0123, 0.0033, 0.7392]]}}, "notes_on_the_results": {"notes": ["Through its 3 O, Li shares edges with 4 Ba, and corners with 4 Ba and 3 Ga. Through its 8 O, Ba1 shares faces with 2 Ba, edges with 3 Li, 6 Ba and 3 Ga, and corners with 1 Li, 6 Ba and 2 Ga. Through its 8 O, Ba2 shares faces with 2 Ba, edges with 1 Li, 6 Ba and 4 Ga, and corners with 3 Li and 6 Ba. Through its 4 O, Ga shares edges with 7 Ba, and corners with 3 Li and 2 Ba.", "No moments survive from a start with parallel spins.", "The band gap is indirect, from Γ to the zone-boundary point k = (0.5, 0, 0). The least direct gap lies at Γ. Here k is in the reciprocal axes of the conventional cell."]}, "run_times": {"relaxation_and_ground_state": ["The learned potential PET-MAD, first guess at the structure, which DFT may not use (16 atoms): 16 s on 4 vCPUs (AMD EPYC).", "r²SCAN single point (16 atoms, 36 k-points, spin-polarised): 20 s on 4 vCPUs (Intel Xeon).", "r²SCAN single point (16 atoms, 160 k-points): 6 s on 16 vCPUs (AMD EPYC).", "r²SCAN relaxation (16 atoms, 36 k-points, 7 steps): 8 s on 16 vCPUs (AMD EPYC).", "r²SCAN single point with band energies (16 atoms, 36 k-points, bands at 106 k-points): 8 s on 16 vCPUs (AMD EPYC).", "r²SCAN single point with band energies, 2 runs (16 atoms, 36 k-points): 12 s (bands at 28 k-points) and 31 s (bands at 22 k-points) on 4 vCPUs (Intel Xeon).", "Together these used 11 vCPU-minutes."]}}